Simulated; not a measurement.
{"formula": "Zn2SnO4", "space_group": "Imma", "property": "band gap under pressure", "method": {"name": "r²SCAN, from cells of slightly less and more volume with the shape and atoms relaxed, at 0 K", "program": "dft", "known_error": "In our tests of r²SCAN on nine mostly stiff crystals without moments, the gap's dE/d ln V was on average 1.0 eV from the measured one and its dE/dP 7 meV per GPa, though a soft crystal's error per GPa can be many times that."}, "notes": ["The slopes leave out spin–orbit coupling, which can change them.", "The remaining notes are on the crystal's structure and ground state.", "The gap of an oxide of Zn, Cd, In or tetravalent Sn in r²SCAN is often half the real one."], "caution": "The crystal's structure or ground state is in some doubt; see the notes after the results.", "structure": {"cell": {"a": 5.996, "b": 6.236, "c": 8.672}, "sites": [["Zn", "4c", 0.25, 0.25, 0.25], ["Zn", "4e", 0, 0.25, 0.641], ["Sn", "4a", 0, 0, 0], ["O", "8h", 0, 0.0168, 0.2348], ["O", "8i", 0.2332, 0.25, 0.0008]], "relaxed_in": "r²SCAN", "starting_structure": "a calculated one from the Materials Project"}, "values": {"gap_slope_with_pressure_meV_per_GPa": 23.1, "gap_slope_with_log_volume_eV": -3.75, "least_direct_gap_slope_with_log_volume_eV": -3.75, "hydrostatic_bulk_modulus_GPa": 162}, "measured": ["Measured on Zn2SnO4 (inverse cubic spinel, Fd-3m): bulk modulus 150 GPa (300 K, high-pressure synchrotron powder XRD)."], "ground_state": {"method": "r²SCAN", "program": "dft", "energy_above_hull_meV_per_atom": 19, "band_gap_eV": 1.58, "band_gap_with_spin_orbit_eV": 1.59, "magnetic_order": "none"}, "notes_on_the_results": {"notes": ["With 2% less and more volume (steps of 0.02 in ln V), and the shape and atoms relaxed, the pressure changes by +3.39 and −3.10 GPa, which is a bulk modulus of 162 GPa. Each 1% of volume changes a by 0.39%, b by 0.24% and c by 0.37%.", "The r²SCAN gap changes by +76 meV when squeezed and by −74 meV when stretched, so dE/d ln V is −3.75 eV and dE/dP is 23.1 meV per GPa.", "The gap stays direct, so the least direct gap has nearly the same slope.", "The remaining notes are on the crystal's structure and ground state.", "Learned potentials relaxed some other structures of this formula and put them higher, and DFT didn't calculate them, so one may still be lower."]}, "run_times": {"this_property": ["r²SCAN relaxation in a fixed cell, 6 runs (14 atoms, 288 k-points): from 8 s (1 step) to 11 s (3 steps) on 16 vCPUs (AMD EPYC), summing to 59 s.", "r²SCAN single point with band energies, 3 runs (14 atoms, 4×4×4 k-mesh, bands at 55 k-points): 8 to 12 s each on 4 vCPUs (AMD EPYC), summing to 32 s.", "Together these used 18 vCPU-minutes."]}}